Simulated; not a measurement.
{"formula": "Ac2NpO6", "space_group": "Pnnm", "property": "electric field gradients and quadrupole couplings", "method": {"name": "r²SCAN+U (U = 1 eV on Np)", "program": "dft", "known_error": "In our tests on 74 crystals, none a known magnet or with a U, 83 quadrupole couplings lay typically 10% from the measured ones, but small ones can be far off, and in four salts with nearly degenerate d orbitals Fe's Mössbauer splittings were mostly 1.6 to 3 times too large."}, "notes": ["The gradients are for atoms at rest. Vzz is the tensor's principal value of largest size. A coupling is the size of eQVzz/h, for the isotope's tabulated quadrupole moment Q (Stone, IAEA, INDC(NDS)-0833, 2021). A site's number counts its element's sites in the structure's order.", "Spin–orbit coupling is left out, which can move the gradients at and beside Np. In our tests it moved some heavy elements' by next to nothing, and Bi's in Bi₂Se₃ by over half.", "We haven't compared a gradient at Ac with measurement, so the known error doesn't cover it.", "The gradients are those of the magnetic state, whose order, uneven filling of the orbitals or slight distortion can give a site a gradient or an asymmetry that the structure's symmetry forbids. Where it makes a site's atoms differ, the largest is given. An NQR line leaves out the hyperfine field of that order, which would split it.", "The remaining notes are on the crystal's structure and ground state.", "The ground state's moments on neptunium are the spins alone, without the orbital moments that spin–orbit coupling brings. The real moments on neptunium, and their order, may be quite different, or they may vanish.", "With spin–orbit coupling a gap in r²SCAN+U is usually too narrow, so it needn't be nearer the real one than the gap without.", "r²SCAN+U can choose the wrong magnetic order, or give one to a crystal that really has none."], "caution": "The crystal's structure or ground state is in some doubt; see the notes after the results.", "structure": {"cell": {"a": 6.096, "b": 6.188, "c": 9.599}, "sites": [["Ac", "4e", 0, 0, 0.2841], ["Np", "2c", 0, 0.5, 0], ["O", "4g", 0.2875, 0.3408, 0], ["O", "8h", 0.1461, 0.689, 0.1561]], "relaxed_in": "r²SCAN+U (U = 1 eV on Np)", "starting_structure": "a calculated one from the Alexandria database"}, "values": {"sites": {"Ac": {"Vzz_1e21_V_per_m2": 25.2, "asymmetry": 0.73}, "Np": {"Vzz_1e21_V_per_m2": null}, "O1": {"Vzz_1e21_V_per_m2": 1.82, "asymmetry": 0.04, "Vzz_axis": "towards a neighbouring Np", "isotope": "17O", "quadrupole_coupling_size_MHz": 1.13, "highest_NQR_line_MHz": 0.338}, "O2": {"Vzz_1e21_V_per_m2": 2.29, "asymmetry": 0.2, "Vzz_axis": "towards a neighbouring Np", "isotope": "17O", "quadrupole_coupling_size_MHz": 1.42, "highest_NQR_line_MHz": 0.422}}}, "ground_state": {"method": "r²SCAN+U", "program": "dft", "energy_above_hull_meV_per_atom": 4, "magnetic_order": "ferromagnetic", "kind_of_order_is_decided_in_this_method": false}, "notes_on_the_results": {"notes": ["In 10²¹ V/m², Vzz comes out as +40.7 (asymmetry 0.51) at Np. That isn't given as a value, since the f shell may be partly filled, and this calculation can't be relied on for which of its orbitals are filled.", "By Löwdin's projections, O1's p orbital along the axis of Vzz holds 1.51 electrons, and the two across it 1.61 each on average; O2's p orbital along the axis of Vzz holds 1.53 electrons, and the two across it 1.63 each on average. These counts move charge from anions to cations, so they compare only between sites with like neighbours, and to about 0.03 electron. In our tests an imbalance of under 0.2 electron followed the gradient poorly.", "The remaining notes are on the crystal's structure and ground state.", "The magnetic order is undecided, since the lowest states are too close to rank with confidence.", "The electrons with a U may settle in several states, and this is the lowest that a search found in this cell."]}, "run_times": {"this_property": ["r²SCAN+U single point with electric field gradients (18 atoms, 96 k-points, spin-polarised): 26 s on 16 vCPUs (AMD EPYC).", "r²SCAN+U single point (18 atoms, 96 k-points, spin-polarised): 39 s on 16 vCPUs (AMD EPYC).", "Together these used 17 vCPU-minutes."]}}